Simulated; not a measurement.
{"formula": "CsCuBr2Cl", "space_group": "I4/mmm", "property": "relaxed structure and formation energy", "method": {"name": "r²SCAN+rVV10", "program": "dft"}, "notes": ["A learned potential took the relaxation's first steps, and DFT finished it. No distortion of lower symmetry was looked for, except any that an order of spins or orbitals brings, so the crystal may be unstable against one.", "The hull is built from a list of measured and predicted phases of these elements, in the same method. Most of those were relaxed by a learned potential and then loosely by DFT, which in a few left the potential's cell as it was.", "In our tests the cohesive energies of 22 transition metals missed by 0.4 eV per atom on average, and a compound carries its elements' errors in proportion.", "A label such as Cu1 counts that element's sites, in the structure's order.", "The formation energy is relative to bcc Cs, fcc Cu, solid Br₂ and Cl₂ molecules.", "Our list of phases has no other structure of this formula, so none was compared."], "caution": "Some of these results are doubtful; see the notes after them.", "values": {"formation_energy_eV_per_atom": -1.239, "energy_above_hull_meV_per_atom": 0, "cohesive_energy_eV_per_atom": 3.08, "band_gap_eV": 0.12, "gap_is_direct": false, "least_direct_gap_eV": 0.16, "density_g_per_cm3": 4.6, "volume_Å3_per_atom": 28.27, "magnetic_order": "none", "dimensions_of_bonding": 3, "is_polar": false, "nearest_neighbours_Å": {"Cu–Cl": 2.18, "Cu–Br": 2.38, "Cs–Cl": 3.68}, "neighbours": {"Cs": "4 Cl at 3.68 Å and 8 Br at 3.71 Å [CsCl₄Br₈ cuboctahedron]", "Cu1": "4 Br at 2.38 Å and 2 Cl at 3.13 Å [CuBr₄ square]", "Cu2": "2 Cl at 2.18 Å (180° apart) and 4 Br at 2.78 Å [CuCl₂Br₄ octahedron, uneven bonds]", "Br": "2 Cu at 2.38 and 2.78 Å (180° apart) and 4 Cs at 3.71 Å", "Cl": "2 Cu at 2.18 and 3.13 Å (180° apart) and 4 Cs at 3.68 Å"}, "lowest_mixture_of_other_formulas": [{"formula": "CsCuBr3", "space_group": "I4/mmm", "share_of_atoms": 0.667, "formation_energy_eV_per_atom": -1.117, "structure_is_by_analogy": true}, {"formula": "CsCuCl3", "space_group": "P6_122", "share_of_atoms": 0.333, "formation_energy_eV_per_atom": -1.479, "structure_is_from": "the Materials Project"}], "energy_above_that_mixture_meV_per_atom": -2}, "structure": {"cell": {"a": 7.294, "c": 10.625}, "sites": [["Cs", "4d", 0, 0.5, 0.25], ["Cu", "2a", 0, 0, 0], ["Cu", "2b", 0, 0, 0.5], ["Br", "8h", 0.2306, 0.2306, 0], ["Cl", "4e", 0, 0, 0.2944]], "relaxed_in": "r²SCAN+rVV10", "before_relaxation": {"source": "a calculated one from the Open Quantum Materials Database", "space_group": "I4/mmm", "cell": {"a": 7.481, "c": 11.047}, "sites": [["Cs", "4d", 0, 0.5, 0.25], ["Cu", "2a", 0, 0, 0], ["Cu", "2b", 0, 0, 0.5], ["Br", "8h", 0.2258, 0.2258, 0], ["Cl", "4e", 0, 0, 0.3037]]}}, "notes_on_the_results": {"notes": ["With a gap as narrow as this crystal's, r²SCAN+rVV10 can put the wrong valley lowest, as it does in Ge.", "Through its 4 Br and 2 Cl, each Cu shares corners with 6 Cu (Cu–Br/Cl–Cu 180°). That count leaves out Cs.", "The relaxed crystal is itself among the listed phases, one from OQMD.", "No lower state came from starting with parallel or opposed spins.", "The band gap is indirect, from a point near k = (0.33, 0, 0) to a point near k = (0.5, 0, 0). At their nearest, the two edges' k-points lie 0.14 Å⁻¹ apart. The least direct gap lies at a point near k = (0.44, 0, 0). Here k is in the reciprocal axes of the conventional cell.", "In r²SCAN+rVV10, a gap as narrow as this crystal's is often half the real one, or less."], "on_the_method": {"known_error": "On compounds with a large volume per atom in our tests, it missed measured formation enthalpies by 0.06 eV per atom and volumes by 1.7% on average. Its competing phases and elements may have used any of our builds. Put on one zero, their energies agreed within 0.13 meV per atom in nine of ten, but about one magnetic run in fifty ended in another state."}}, "run_times": {"relaxation_and_ground_state": ["The learned potential PET-MAD, first guess at the structure, which DFT may not use (10 atoms): 11 s on 4 vCPUs (AMD EPYC).", "r²SCAN+rVV10 single point, 9 runs: from 7 s (10 atoms, 4×4×4 k-mesh, light settings) to 37 s (20 atoms, 32 k-points, spin-polarised, light settings) on 4 vCPUs (Intel Xeon), summing to 2.0 min.", "r²SCAN+rVV10 single point (20 atoms, 32 k-points, spin-polarised, light settings): 17 s on 16 vCPUs (Intel Xeon).", "r²SCAN+rVV10 relaxation (10 atoms, 75 k-points, 6 steps): 12 s on 16 vCPUs (Intel Xeon).", "r²SCAN+rVV10 single point with band energies (10 atoms, 75 k-points, bands at 62 k-points): 8 s on 16 vCPUs (Intel Xeon).", "r²SCAN+rVV10 single point with band energies, 2 runs (10 atoms, 75 k-points): 12 s (bands at 7 k-points) and 13 s (bands at 15 k-points) on 4 vCPUs (Intel Xeon).", "Together these used 20 vCPU-minutes."]}}